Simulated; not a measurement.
{"formula": "CaAgF6", "space_group": "C2/m", "property": "electric field gradients and quadrupole couplings", "method": {"name": "r²SCAN", "program": "dft", "known_error": "In our tests on 74 crystals, none a known magnet or with a U, 83 quadrupole couplings lay typically 10% from the measured ones, but small ones can be far off, and in four salts with nearly degenerate d orbitals Fe's Mössbauer splittings were mostly 1.6 to 3 times too large."}, "notes": ["The gradients are for atoms at rest. Vzz is the tensor's principal value of largest size. A coupling is the size of eQVzz/h, for the isotope's tabulated quadrupole moment Q (Stone, IAEA, INDC(NDS)-0833, 2021). A site's number counts its element's sites in the structure's order.", "The gradients are those of the magnetic state, whose order, uneven filling of the orbitals or slight distortion can give a site a gradient or an asymmetry that the structure's symmetry forbids. Where it makes a site's atoms differ, the largest is given. An NQR line leaves out the hyperfine field of that order, which would split it.", "The remaining notes are on the crystal's structure and ground state.", "r²SCAN can choose the wrong magnetic order, or give one to a crystal that really has none."], "caution": "The crystal's structure or ground state is in some doubt; see the notes after the results.", "values": {"sites": {"Ag": {"Vzz_1e21_V_per_m2": 13.4, "asymmetry": 0.3}, "Ca": {"Vzz_1e21_V_per_m2": 2.34, "asymmetry": 0.42, "Vzz_axis": "at 76° to its shortest bond (to F)", "isotope": "43Ca", "quadrupole_coupling_size_MHz": 2.31, "highest_NQR_line_MHz": 0.486}, "F1": {"Vzz_1e21_V_per_m2": 26.9, "asymmetry": 0.12}, "F2": {"Vzz_1e21_V_per_m2": 18.4, "asymmetry": 0.25}}}, "structure": {"cell": {"a": 6.376, "b": 6.102, "c": 5.697, "beta": 110.81}, "sites": [["Ag", "2a", 0, 0, 0], ["Ca", "2d", 0, 0.5, 0.5], ["F", "4i", 0.3045, 0, 0.031], ["F", "8j", 0.1107, 0.2072, 0.2983]], "relaxed_in": "r²SCAN", "starting_structure": "a calculated one from the Alexandria database"}, "ground_state": {"method": "r²SCAN", "program": "dft", "energy_above_hull_meV_per_atom": 49, "magnetic_order": "antiferromagnetic"}, "notes_on_the_results": {"notes": ["The remaining notes are on the crystal's structure and ground state.", "Without a U, the gap in r²SCAN of a compound with moments on an open d shell can be several times too narrow."]}, "run_times": {"this_property": ["r²SCAN single point with electric field gradients (16 atoms, 180 k-points, spin-polarised): 19 s on 16 vCPUs (Intel Xeon)."]}}